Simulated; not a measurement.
{"formula": "LaAgOTe", "space_group": "P4/nmm", "property": "point defect", "of": {"defect": "Ag vacancy"}, "method": {"name": "HSE06 supercell at one k-point, with the atoms held where r²SCAN left them after a search in PBEsol, and corrected for its size", "program": "VASP 6.6.1, with our DFT code for the band gap and the permittivities, and pydefect 0.10.1 for the correction"}, "notes": ["Charges from +1 to −1 were calculated, in a supercell of 48 atoms whose images lie 9.5 Å apart. There, at one mean-value k-point, away from Γ, VASP relaxed seven defect structures with PBEsol, and then, with r²SCAN, the best at each charge that the defect held. A relaxation stops, often at its first step in the second functional, once it is predicted to gain under 4 meV more in the first or 8 meV in the second, and that gain is counted. One that runs out of steps may have up to 50 meV left. The size correction (after Kumagai and Oba) uses a static permittivity of 17 to 21 by axis.", "A shallow level's depth isn't the hybrid's own, since the model takes its mass and permittivity from the study in r²SCAN.", "The remaining notes are on the crystal's structure and ground state.", "r²SCAN puts Cu's and Ag's filled d levels too high, so such a compound's gap is typically 0.6 to 1.1 eV too narrow, and can close.", "With spin–orbit coupling a gap in r²SCAN is usually too narrow, so it needn't be nearer the real one than the gap without."], "caution": "Some of these results are doubtful; see the notes after them.", "values": {"host_band_gap_eV": 2.4, "stable_charges": [0, -1], "transition_levels": [{"charges": "0/-1", "above_valence_band_eV": 0.03, "below_conduction_band_eV": 2.37, "kind": "shallow acceptor"}]}, "structure": {"origin_choice": 2, "cell": {"a": 4.236, "c": 9.983}, "sites": [["Ag", "2a", 0.75, 0.25, 0], ["La", "2c", 0.25, 0.25, 0.3838], ["O", "2b", 0.75, 0.25, 0.5], ["Te", "2c", 0.25, 0.25, 0.802]], "relaxed_in": "r²SCAN", "starting_structure": "a calculated one, made by putting other elements into a structure from the Materials Project or the Crystallography Open Database and relaxing it with the learned potential PET-OMat"}, "ground_state": {"method": "r²SCAN", "program": "our DFT code", "energy_above_hull_meV_per_atom": 0, "magnetic_order": "none"}, "notes_on_the_results": {"notes": ["VASP then ran HSE06 on two of the defect's structures and on the perfect cell, with the atoms held. Those are the states that were stable in r²SCAN or might become so, and the hybrid hasn't tested any other charge. The valence-band top is the perfect cell's highest level, moved by r²SCAN's step from its k-point to the true top, and the gap of 2.4 eV is HSE06's by our DFT code. These values leave out spin–orbit coupling, which narrows the ground state's gap by 0.23 eV.", "As the Fermi level rises through the gap, the defect's charge goes from 0 to −1. (0/−1) is shallow: no deeper state of its hole was found, and a hydrogen-like model with a calculated band mass of 0.71 free-electron masses binds it by roughly 0.025 eV. No positive state was found to be stable in the gap.", "Counting from the valence-band top, the study from r²SCAN's energies, in the same gap, has (0/−1) shallow, about 0.025 eV from the valence-band top by a hydrogen-like model.", "At a charge of −1, its 4 nearest Te (at first 2.90 Å away) move about 0.05 Å inwards, and its 4 nearest Ag (at first 3.00 Å away) move about 0.1 Å inwards.", "In HSE06 some of the charge is in a band at a charge of 0, so that state is left out.", "Much of the conduction-band bottom lies on La, whose 4f levels r²SCAN misplaces, so the defect's levels are less sure than usual.", "These further numbers aren't settled. A state at a charge of 0 isn't counted, since some of the charge is in a band. If it is counted, then by HSE06's own states, at 0 and −1, (0/−1) lies 0.15 eV above the valence-band top. The energy of so spread a hole depends on the cell. At its one k-point, the perfect crystal's highest filled level lies 0.13 eV below the valence-band top, and the hole gains up to 0.12 eV by exchange with itself."], "on_the_method": {"known_error": "This sort of defect wasn't checked systematically, but donors' levels deeper than 0.1 eV were 0.3 eV from measured ones on average, and anion vacancies' 0.5 eV."}}, "run_times": {"this_property": ["Our DFT code, r²SCAN single point (8 atoms, 64 k-points): 4 s on 4 vCPUs (AMD EPYC).", "Our DFT code, HSE06 single point with band energies (8 atoms, 64 k-points, bands at 2 k-points): 66 s on 16 vCPUs (Intel Xeon).", "Our DFT code, r²SCAN single point with band energies (8 atoms, 147 k-points, bands at 4 k-points): 6 s on 4 vCPUs (AMD EPYC).", "Our DFT code, r²SCAN DFPT Γ-point phonons, permittivity and Born charges with their ground state (8 atoms, 100 k-points, further k-points of its own for the field's response): 32 s on 16 vCPUs (AMD EPYC).", "pydefect, finite-size charge corrections, 7 runs: 2 to 4 s each on 4 vCPUs (AMD EPYC), summing to 20 s.", "Its runs, timed or not, include those on the perfect crystal, and the semilocal search for the defect's structures."]}}